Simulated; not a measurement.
{"formula": "LaTbS3", "space_group": "Pnma", "property": "effective masses", "method": {"name": "r²SCAN without spin–orbit coupling or phonons, as the bare bands' conductivity masses, averaged over each edge's carriers at 300 K", "program": "Our DFT code and BoltzTraP2 26.3.1", "known_error": "We have no test with 4f electrons in the core, and in our tests against HSE06 with spin–orbit coupling, r²SCAN's mean masses were 8% off for the electrons of 12 semiconductors and 13% off for the holes of nine, which were mostly too light."}, "notes": ["A carrier's mass is the harmonic mean over directions.", "The distance to the next band is the least at one k-point, among the states within 0.1 eV of the edge.", "Real 4f levels, which are left out, can lie within the gap, and then take the place of a band edge.", "Coordinates of k are in the reciprocal axes of the conventional cell.", "The remaining notes are on the crystal's structure and ground state.", "Tb is calculated as trivalent, with its 4f electrons held in the core, so their moment and levels are left out. Its PAW file is pslibrary's, regenerated with an added f projector that was set by agreement with VASP.", "The gap in r²SCAN is typically 20 to 30% too narrow, by our tests."], "values": {"electron_mass_mₑ": 0.47, "electron_masses_by_direction_mₑ": {"along b": 0.44, "along c": 0.48, "along a": 0.5}, "electron_density_of_states_mass_mₑ": 0.46, "effective_density_of_conduction_states_at_300_K_per_cm3": 7.9e+18, "conduction_bottom_at": "Γ", "distance_to_the_next_conduction_band_eV": 0.48, "hole_mass_mₑ": 1.0, "hole_masses_by_direction_mₑ": {"along a": 0.84, "along b": 1.0, "along c": 1.3}, "hole_density_of_states_mass_mₑ": 2.3, "effective_density_of_valence_states_at_300_K_per_cm3": 8.9e+19, "valence_top_at": "near k = (0.41, 0, 0)", "distance_to_the_next_valence_band_eV": 0.0}, "structure": {"cell": {"a": 7.482, "b": 4.064, "c": 15.5}, "sites": [["La", "4c", 0.1427, 0.25, 0.2002], ["Tb", "4c", 0.2698, 0.25, 0.9563], ["S", "4c", 0.0126, 0.25, 0.3962], ["S", "4c", 0.1516, 0.25, 0.7847], ["S", "4c", 0.373, 0.25, 0.5606]], "relaxed_in": "r²SCAN", "starting_structure": "a calculated one from the Alexandria database"}, "ground_state": {"method": "r²SCAN", "program": "our DFT code", "energy_above_hull_meV_per_atom": 1, "magnetic_order_without_4f_moments": "none"}, "notes_on_the_results": {"notes": ["The valence band comes within 0.02 eV of its top at Γ too."]}, "run_times": {"this_property": ["Our DFT code, r²SCAN single point with band energies, 6 runs (20 atoms, 24 k-points): from 17 s (bands at 32 k-points) to 89 s (bands at 320 k-points) on 16 vCPUs (Intel Xeon), summing to 4.3 min.", "BoltzTraP2, band interpolation and Boltzmann transport (20 atoms, 6 bands, 608 irreducible k-points): 14 s on 4 vCPUs (AMD EPYC).", "Together these used 69 vCPU-minutes."]}}